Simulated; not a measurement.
{"formula": "Ca3Ni2PdPt6", "space_group": "R-3m", "property": "relaxed structure and formation energy", "method": {"name": "r²SCAN", "program": "our DFT code", "known_error": "On magnetic metals in our tests, it missed measured formation enthalpies by 0.08 eV per atom and volumes by 2% on average. Its competing phases and elements may have used any of our builds. Put on one zero, their energies agreed within 0.13 meV per atom in nine of ten, but about one magnetic run in fifty ended in another state."}, "notes": ["A learned potential took the relaxation's first steps, and DFT finished it. No distortion of lower symmetry was looked for, except any that an order of spins or orbitals brings, so the crystal may be unstable against one.", "The values with spin–orbit coupling rest on a further run, with no atom moved and the spins started along c. All the others leave it out. In our tests on six compounds, our DFT code and VASP differed by 0.01 eV per atom on average in the coupling's effect on the formation energy.", "The hull is built from a list of measured and predicted phases of these elements, in the same method. Most of those were relaxed by a learned potential and then loosely by DFT, which in a few left the potential's cell as it was.", "In our tests the cohesive energies of 22 transition metals missed by 0.4 eV per atom on average, and a compound carries its elements' errors in proportion.", "The states at the Fermi level are averaged over about 0.1 eV.", "A label such as Ca1 counts that element's sites, in the structure's order.", "Our list of phases has no other structure of this formula, so none was compared.", "r²SCAN can give a metal moments that are too large, or that the real one lacks, and can choose the wrong order."], "structure": {"cell": {"a": 5.357, "c": 25.433}, "sites": [["Ca", "3a", 0, 0, 0], ["Ca", "6c", 0, 0, 0.1399], ["Ni", "6c", 0, 0, 0.3329], ["Pd", "3b", 0, 0, 0.5], ["Pt", "18h", 0.1657, 0.8343, 0.2543]], "relaxed_in": "r²SCAN", "before_relaxation": {"source": "a calculated one from the Open Quantum Materials Database", "space_group": "R-3m", "cell": {"a": 5.4, "c": 25.561}, "sites": [["Ca", "3a", 0, 0, 0], ["Ca", "6c", 0, 0, 0.1404], ["Ni", "6c", 0, 0, 0.333], ["Pd", "3b", 0, 0, 0.5], ["Pt", "18h", 0.1653, 0.8347, 0.2538]]}}, "values": {"formation_energy_eV_per_atom": -0.74, "energy_above_hull_meV_per_atom": 30, "cohesive_energy_eV_per_atom": 5.22, "band_gap_eV": 0.0, "states_at_fermi_level_per_eV_per_atom": 0.45, "unenhanced_sommerfeld_coefficient_mJ_per_K2_per_mol_of_atoms": 1.07, "density_g_per_cm3": 11.93, "volume_Å3_per_atom": 17.56, "magnetic_order": "antiferromagnetic", "kind_of_order_is_decided_in_this_method": true, "net_moment_μB_per_formula_unit": 0.0, "formation_energy_with_spin_orbit_eV_per_atom": -0.724, "band_gap_with_spin_orbit_eV": 0.0, "states_at_fermi_level_with_spin_orbit_per_eV_per_atom": 0.47, "dimensions_of_bonding": 3, "is_polar": false, "nearest_neighbours_Å": {"Ni–Pt": 2.52, "Pd–Pt": 2.72, "Ca–Ni": 3.09, "Ca–Pt": 3.09}, "neighbours": {"Ca1": "6 Ni at 3.09 Å, 12 Pt at 3.35 Å and 2 Ca at 3.56 Å", "Ca2": "9 Pt (6 at 3.09 and 3 at 3.29 Å), 3 Pd at 3.17 Å and 4 Ca (3 at 3.38 and 1 at 3.56 Å)", "Ni": "6 Pt (3 at 2.52 and 3 at 2.55 Å), 3 Ca at 3.09 Å and 3 Ni at 3.09 Å", "Pd": "6 Pt at 2.72 Å and 6 Ca at 3.17 Å [icosahedron]", "Pt": "2 Ni at 2.52 and 2.55 Å, 4 Pt (2 at 2.66 and 2 at 2.69 Å), 1 Pd at 2.72 Å and 5 Ca (2 at 3.09, 1 at 3.29 and 2 at 3.35 Å) [icosahedron]"}, "lowest_mixture_of_other_formulas": [{"formula": "CaPt2", "space_group": "Fd-3m", "share_of_atoms": 0.75, "formation_energy_eV_per_atom": -1.024, "structure_is_from": "the Materials Project"}, {"formula": "Ni", "share_of_atoms": 0.139}, {"formula": "NiPd3", "space_group": "P4/mmm", "share_of_atoms": 0.111, "formation_energy_eV_per_atom": -0.023, "structure_is_by_analogy": true}], "energy_above_that_mixture_meV_per_atom": 30}, "notes_on_the_results": {"notes": ["The formation energy is relative to fcc Ca, ferromagnetic fcc Ni, fcc Pd (ferromagnetic in r²SCAN, unlike the real metal; the moments lower that metal by about 10 meV per Pd atom) and fcc Pt."]}, "run_times": {"relaxation_and_ground_state": ["The learned potential PET-OMat, first guess at the structure, which DFT may not use (12 atoms): 9 s on 4 vCPUs (AMD EPYC).", "Our DFT code, r²SCAN single point, 5 runs (12 atoms): from 11 s (49 k-points, spin-polarised) to 35 s (242 k-points, spin-polarised, light settings) on 4 vCPUs (AMD EPYC), summing to 1.8 min.", "Our DFT code, r²SCAN single point, 9 runs (spin-polarised): from 18 s (24 atoms, 121 k-points, light settings) to 56 s (24 atoms, 128 k-points, light settings) on 16 vCPUs (AMD EPYC), summing to 4.8 min.", "Our DFT code, r²SCAN relaxation (12 atoms, 196 k-points, spin-polarised, 4 steps): 15 s on 16 vCPUs (AMD EPYC).", "Our DFT code, r²SCAN single point with band energies (24 atoms, 256 k-points, bands at 88 k-points, spin-polarised): 90 s on 16 vCPUs (AMD EPYC).", "Our DFT code, r²SCAN single point with density of states (24 atoms, 64 k-points, 512-point k-mesh for the density of states, spin-polarised): 42 s on 16 vCPUs (AMD EPYC).", "Our DFT code, r²SCAN+SOC single point with density of states (24 atoms, 64 k-points, 512-point k-mesh for the density of states): 2.3 min on 16 vCPUs (AMD EPYC).", "Together these used 2.7 vCPU-hours."]}}